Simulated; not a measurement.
{"formula": "CuMnO2", "space_group": "C2/m", "property": "an insulator's band gap by Slater's half-occupation idea, a semilocal stand-in for GW", "method": {"name": "the DFT-1/2 method, starting from the crystal as relaxed in r²SCAN+U (U = 1.7 eV on Mn)", "program": "VASP 6.6.1; Quantum ESPRESSO 7.5 for the free atoms' tabulated potentials", "run_in": "PBEsol-1/2", "in_general": "Ferreira, Marques and Teles's method (2008) adds to PBEsol the change in an atom's potential on losing half an electron, cut off to give the widest gap. It is self-consistent, without spin–orbit coupling. Quantum ESPRESSO's atomic code gives that change in the potential, and VASP the levels. Our own scripts trim the change, add it to the PAW data, choose the shells and radii, and find the band edges.", "caveats": ["Its base functional and its rule for d shells were kept here partly because the alternatives overshot measured gaps further, and this crystal may have been among those compared."]}, "caution": "Some of these results are doubtful; see the notes after them.", "structure": {"cell": {"a": 5.617, "b": 2.895, "c": 5.87, "beta": 103.99}, "sites": [["Cu", "2a", 0, 0, 0], ["Mn", "2d", 0, 0.5, 0.5], ["O", "4i", 0.0937, 0, 0.3197]], "relaxed_in": "r²SCAN+U (U = 1.7 eV on Mn)", "starting_structure": "a calculated one from the Materials Project"}, "values": {"band_gap_in_PBEsol-1/2_in_eV": 0.67, "excess_of_the_least_direct_gap_over_the_band_gap_in_PBEsol-1/2_in_eV": 0.16}, "notes_on_the_results": {"notes": ["Band gap in PBEsol-1/2, by VASP, on the structure and in the magnetic order that r²SCAN+U gave: 0.67 eV, indirect. The least direct gap is 0.83 eV. That is in the zone of the magnetic cell, which is twice as large as the crystal's primitive cell and folds its bands. It began from free atoms with the ground state's moments, so a shell that has a choice of orbitals may have filled others than the ground state's.", "In plain PBEsol, the valence top's projection on the atoms' orbitals is 51% Mn d, 31% O p and 16% Cu d. Cu 3d came to hold a quarter of it once another shell had been corrected. Half an electron was taken from each of O 2p and Cu 3d.", "The radii were scanned on a coarser k-mesh, where plain PBEsol gives a gap of 0.44 eV. With O 2p's potential cut off at 0.94, 1.10 and 1.29 Å, the gap is 0.64, 0.67 and 0.64 eV, against 0.48 without it, so 1.10 Å was taken. With Cu 3d's potential cut off at 0.94, 1.10 and 1.29 Å, the gap is 0.67, 0.67 and 0.67 eV, against 0.51 without it, so 1.11 Å was taken, at the peak of a curve through those. With Mn 3d's potential cut off at 1.29, 1.51 and 1.77 Å, the gap is 0.60, 0.63 and 0.61 eV, against 0.67 without it, so it was left out.", "With the correction, the projection is 62% Mn d and 27% O p at the valence top, and 70% Mn d and 17% O p at the conduction bottom. Both edges have much Mn d in them. The correction lowers all of a shell's orbitals alike, so the method is unreliable for such a gap.", "The method is poor for magnets. In our tests the gaps of Fe₂O₃, MnO and NiO lay 0.6, 1.6 and 3.3 eV under the measured ones, Cr₂O₃'s wasn't widened, and CoO's and EuO's stayed closed. Both spins have the same correction here, but Doumont, Tran and Blaha (2019) did little better on the first five with one that depends on the spin.", "Band gap in r²SCAN+U itself, by our DFT code in the ground state: 0.75 eV, indirect.", "Moments within atomic spheres in PBEsol-1/2: Mn 3.26 μB (r²SCAN+U has 3.39)."], "on_the_method": {"caveats": ["The least direct gap is 0.83 eV. That is in the zone of the magnetic cell, which is twice as large as the crystal's primitive cell and folds its bands. It began from free atoms with the ground state's moments, so a shell that has a choice of orbitals may have filled others than the ground state's.", "With the correction, the projection is 62% Mn d and 27% O p at the valence top, and 70% Mn d and 17% O p at the conduction bottom. Both edges have much Mn d in them. The correction lowers all of a shell's orbitals alike, so the method is unreliable for such a gap.", "The method is poor for magnets. In our tests the gaps of Fe₂O₃, MnO and NiO lay 0.6, 1.6 and 3.3 eV under the measured ones, Cr₂O₃'s wasn't widened, and CoO's and EuO's stayed closed. Both spins have the same correction here, but Doumont, Tran and Blaha (2019) did little better on the first five with one that depends on the spin."]}}, "run_times": {"this_calculation": ["VASP, PBEsol-1/2 ground state and band-edge search, with the coarser runs that choose the correction (8 atoms, 216 k-points, spin-polarised): 27 min on 16 vCPUs (Intel Xeon)."]}}